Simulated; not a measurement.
{"series": "Loss of SiH3 from Zn(SiH3)Z as a radical, in the gas", "what_changes": "the ligand Z, which stays", "about": "These values are gathered from the members' own records, and the series may have further members that aren't given here. A pair of members is compared in the methods that have both. The methods disagree on it if two put it in opposite orders, each by more than any stated margin, and it's otherwise too close to tell if one is within that margin. Signs are counted likewise. A percentage is null where the mean size is within the margin. Agreement between methods doesn't show that they're right.", "quantities": [{"quantity": "the reaction's enthalpy at 298 K, in kJ/mol", "methods_and_checks": ["Single points, in Gaussian bases, on PBE0-D3(BJ) structures, with shared vibrational and spin–orbit terms. CCSD(T) is in a triple-zeta basis, with MP2's correction to quadruple zeta. A member may never have been made. The check that follows covers only the members that are marked as within it. On 36 measured main-group bond enthalpies (nearly all to H, halogens or alkyls, and none of them to Ga or In), ωB97M-V is off by a mean of 10 kJ/mol (3.1%), and passes the marks that were set beforehand."], "members": [{"member": "ZnH(SiH3) (Z = H)", "note": "It's within the check.", "ωB97M-V": 292.9, "PBE0-D3(BJ)": 278.5, "r²SCAN-D4": 271.7, "ωB97M(2)": 291.2, "CCSD(T)": 294.5}, {"member": "ZnMe(SiH3) (Z = Me)", "note": "It's within the check.", "ωB97M-V": 294.0, "PBE0-D3(BJ)": 280.0, "r²SCAN-D4": 273.7, "ωB97M(2)": 293.3, "CCSD(T)": 296.2}, {"member": "Zn(SiH3)2 (Z = SiH3, silyl)", "note": "It's within the check.", "ωB97M-V": 280.3, "PBE0-D3(BJ)": 266.6, "r²SCAN-D4": 261.2, "ωB97M(2)": 280.5, "CCSD(T)": 283.3}, {"member": "Zn(SiH3)Cl (Z = Cl)", "note": "It's within the check.", "ωB97M-V": 304.6, "PBE0-D3(BJ)": 289.7, "r²SCAN-D4": 285.7, "ωB97M(2)": 302.5, "CCSD(T)": 305.9}], "agreement": {"margin": 4.0, "all methods": {"on_each_member's_sign": {"agree": 4, "disagree": 0}, "on_each_pair's_order": {"agree": 5, "disagree": 0, "too_close_to_tell": 1}}, "PBE0-D3(BJ) against ωB97M-V": {"on_each_member's_sign": {"agree": 4, "disagree": 0}, "on_each_pair's_order": {"agree": 5, "disagree": 0, "too_close_to_tell": 1}, "mean_difference": -14.2, "mean_absolute_difference_as_percent_of_the_mean_size": 4.9, "mean_absolute_difference_in_changes_between_members_as_percent_of_their_mean_size": 5.4}, "r²SCAN-D4 against ωB97M-V": {"on_each_member's_sign": {"agree": 4, "disagree": 0}, "on_each_pair's_order": {"agree": 5, "disagree": 0, "too_close_to_tell": 1}, "mean_difference": -19.9, "mean_absolute_difference_as_percent_of_the_mean_size": 6.8, "mean_absolute_difference_in_changes_between_members_as_percent_of_their_mean_size": 10.9}, "ωB97M(2) against ωB97M-V": {"on_each_member's_sign": {"agree": 4, "disagree": 0}, "on_each_pair's_order": {"agree": 5, "disagree": 0, "too_close_to_tell": 1}, "mean_difference": -1.08, "mean_absolute_difference_as_percent_of_the_mean_size": 0.4, "mean_absolute_difference_in_changes_between_members_as_percent_of_their_mean_size": 10.7}, "CCSD(T) against ωB97M-V": {"on_each_member's_sign": {"agree": 4, "disagree": 0}, "on_each_pair's_order": {"agree": 5, "disagree": 0, "too_close_to_tell": 1}, "mean_difference": 2.02, "mean_absolute_difference_as_percent_of_the_mean_size": 0.7, "mean_absolute_difference_in_changes_between_members_as_percent_of_their_mean_size": 7.7}}}, {"quantity": "the length of the bond that breaks, in Å", "methods_and_checks": ["Relaxed in PBE0-D3(BJ), in the DFT code. On 33 measured gas-phase bond lengths, PBE0-D3(BJ) is off by a mean of 0.009 Å (0.5%), and passes the marks that were set beforehand."], "members": [{"member": "ZnH(SiH3) (Z = H)", "PBE0-D3(BJ)": 2.358}, {"member": "ZnMe(SiH3) (Z = Me)", "PBE0-D3(BJ)": 2.356}, {"member": "Zn(SiH3)2 (Z = SiH3, silyl)", "PBE0-D3(BJ)": 2.373}, {"member": "Zn(SiH3)Cl (Z = Cl)", "PBE0-D3(BJ)": 2.327}]}]}